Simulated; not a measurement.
{"formula": "Li5SbS3I2", "space_group": "Pnnm", "property": "electric field gradients and quadrupole couplings", "method": {"name": "r²SCAN", "program": "dft", "known_error": "In our tests on 74 crystals, 83 quadrupole couplings of various elements lay typically 10% from the measured ones, and within 25% four times in five, though small ones can be far off."}, "notes": ["The gradients are for atoms at rest. Vzz is the tensor's principal value of largest size. A coupling is the size of eQVzz/h, for the isotope's tabulated quadrupole moment Q (Stone, IAEA, INDC(NDS)-0833, 2021). A site's number counts its element's sites in the structure's order.", "Spin–orbit coupling is left out, which can move the gradients at and beside Sb and I. In our tests it moved some heavy elements' by next to nothing, and Bi's in Bi₂Se₃ by over half.", "The remaining notes are on the crystal's structure and ground state.", "The gap in r²SCAN is typically 20 to 30% too narrow, by our tests."], "caution": "Some of these results are doubtful; see the notes after them.", "structure": {"cell": {"a": 10.453, "b": 13.536, "c": 7.539}, "sites": [["Li", "4g", 0.1878, 0.0386, 0], ["Li", "8h", 0.0611, 0.4026, 0.231], ["Li", "8h", 0.2016, 0.748, 0.2509], ["Sb", "4g", 0.2999, 0.5052, 0], ["S", "4g", 0.2008, 0.3404, 0], ["S", "8h", 0.1715, 0.5671, 0.2481], ["I", "4g", 0.0572, 0.8582, 0], ["I", "4g", 0.4275, 0.7627, 0]], "relaxed_in": "r²SCAN", "starting_structure": "a measured one from the Crystallography Open Database"}, "values": {"sites": {"Li1": {"Vzz_1e21_V_per_m2": 0.105, "asymmetry": 0.32, "isotope": "7Li", "quadrupole_coupling_size_MHz": 0.102, "highest_NQR_line_MHz": 0.052}, "Li2": {"Vzz_1e21_V_per_m2": -0.083, "asymmetry": 0.94, "isotope": "7Li", "quadrupole_coupling_size_MHz": 0.08, "highest_NQR_line_MHz": 0.045}, "Li3": {"Vzz_1e21_V_per_m2": -0.133, "asymmetry": 0.83, "isotope": "7Li", "quadrupole_coupling_size_MHz": 0.128, "highest_NQR_line_MHz": 0.071}, "Sb": {"Vzz_1e21_V_per_m2": -27.0, "asymmetry": 0.02, "isotope": "121Sb", "quadrupole_coupling_size_MHz": 354, "highest_NQR_line_MHz": 106}, "S1": {"Vzz_1e21_V_per_m2": 12.8, "asymmetry": 0.1, "isotope": "33S", "quadrupole_coupling_size_MHz": 21.5, "highest_NQR_line_MHz": 10.8}, "S2": {"Vzz_1e21_V_per_m2": 13.2, "asymmetry": 0.05, "isotope": "33S", "quadrupole_coupling_size_MHz": 22.1, "highest_NQR_line_MHz": 11.1}, "I1": {"Vzz_1e21_V_per_m2": 4.49, "asymmetry": 0.68, "Vzz_axis": "at 76° to its shortest bond (to Li)", "isotope": "127I", "quadrupole_coupling_size_MHz": 74.7, "highest_NQR_line_MHz": 20.8}, "I2": {"Vzz_1e21_V_per_m2": -5.24, "asymmetry": 0.23, "Vzz_axis": "at 67° to its shortest bond (to Li)", "isotope": "127I", "quadrupole_coupling_size_MHz": 87.1, "highest_NQR_line_MHz": 25.9}}}, "ground_state": {"method": "r²SCAN", "program": "dft", "energy_above_hull_meV_per_atom": 0, "magnetic_order": "none"}, "notes_on_the_results": {"notes": ["By Löwdin's projections, I1's p orbital along the axis of Vzz holds 1.88 electrons, and the two across it 1.90 each on average; I2's p orbital along the axis of Vzz holds 1.90 electrons, and the two across it 1.87 each on average. These counts move charge from anions to cations, so they compare only between sites with like neighbours, and to about 0.03 electron. In our tests an imbalance of under 0.2 electron followed the gradient poorly.", "Where the asymmetry is near 1, Vzz's sign and axis say little.", "The remaining notes are on the crystal's structure and ground state.", "The competing phase LiI in space group P6_3mc has its ions in tetrahedra, and isn't the usual form, which is rock salt."]}, "run_times": {"this_property": ["r²SCAN single point with electric field gradients (44 atoms, 54 k-points): 23 s on 16 vCPUs (AMD EPYC).", "r²SCAN single point (44 atoms, 54 k-points): 44 s on 16 vCPUs (AMD EPYC).", "Together these used 18 vCPU-minutes."]}}